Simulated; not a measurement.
{"formula": "GeNb2Te4", "space_group": "P2_1/c", "property": "point defect", "of": {"defect": "F on Te's site", "site": ["Te", "4e", 0.4447, 0.241, 0.1182]}, "method": {"name": "HSE06 supercell at one k-point, with the atoms held where r²SCAN+rVV10 left them after a search in PBEsol, and corrected for its size", "program": "VASP 6.6.1, with our DFT code for the band gap and the permittivities, and pydefect 0.10.1 for the correction", "known_error": "Twenty donors' levels were 0.13 eV from measured ones on average, but the eight deeper than 0.1 eV were 0.3 off and the worst 1.2; those tests had no host whose gap r²SCAN closes."}, "caution": "Some of these results are doubtful; see the notes after them.", "structure": {"cell": {"a": 6.483, "b": 7.947, "c": 15.053, "beta": 107.4}, "sites": [["Ge", "4e", 0.25, 0.1253, 0.2495], ["Nb", "4e", 0.144, 0.715, 0.7499], ["Nb", "4e", 0.3558, 0.0344, 0.7503], ["Te", "4e", 0.0564, 0.011, 0.3813], ["Te", "4e", 0.1266, 0.5112, 0.3819], ["Te", "4e", 0.3733, 0.7387, 0.1185], ["Te", "4e", 0.4447, 0.241, 0.1182]], "relaxed_in": "r²SCAN+rVV10", "starting_structure": "a calculated one from the Materials Project"}, "values": {"host_band_gap_eV": 0.24, "stable_charges": [0], "further_charges_may_be_stable": true, "transition_levels": []}, "ground_state": {"method": "r²SCAN+rVV10", "program": "our DFT code", "energy_above_hull_meV_per_atom": 0, "magnetic_order": "none"}, "notes_on_the_results": {"notes": ["Charges from +1 to −1 were calculated, in a supercell of 56 atoms whose images lie 10.3 Å apart. There, at one mean-value k-point, away from Γ, VASP relaxed 14 defect structures with PBEsol, and then, with r²SCAN+rVV10, the best at each charge that the defect held. A relaxation stops, often at its first step in the second functional, once it is predicted to gain under 4 meV more in the first or 8 meV in the second, and that gain is counted. One that runs out of steps may have up to 50 meV left. The size correction (after Kumagai and Oba) uses a static permittivity of 10 to 24 by axis, from our DFT code's perturbation theory with r²SCAN. That functional gives this crystal a direct gap of only 0.33 eV, so the permittivity is a rough one, from a coarse k-mesh that avoids the points of high symmetry. Of three sites it is on the one that is lowest at a charge of +1, by 0.00 and 0.03 eV in PBEsol. Its other charges were started only there, and on another site its levels may differ. Of the four sites that Te has, only three were calculated.", "VASP then ran HSE06 on three of the defect's structures and on the perfect cell, with the atoms held. Those are the states that were stable in r²SCAN or might become so, and the hybrid hasn't tested any other charge. The valence-band top is the perfect cell's highest level, moved by r²SCAN's step from its k-point to the true top, and the gap of 0.2 eV is HSE06's by our DFT code. Spin–orbit coupling is left out, and may narrow that gap by up to a few tenths of an eV.", "The defect is neutral at every Fermi level, with no level found in the gap. No positive state was found to be stable in the gap (though the crossing (+1/0) lies only 0.11 eV inside the valence band). No negative state was found to be stable in the gap (though the crossing (0/−1) lies only 0.02 eV inside the conduction band).", "Counting from the valence-band top, the study from r²SCAN+rVV10's energies, in the same gap, has (0/−1) at 0.12 eV.", "At a charge of 0, with one unpaired electron and 61% of the atoms' spin on four Nb, it has 2 Nb at 2.21 Å, 1 Ge at 2.85 Å and 1 Te at 3.30 Å, where Te had 1 Ge at 2.80 Å, 3 Nb at 2.83 to 2.98 Å and 1 Te at 3.33 Å (of which 1 Nb is now 3.21 Å away), and lies 0.9 Å off the site.", "In our runs such a defect very seldom keeps an odd electron at every Fermi level, so another stable charge and its level may well have been missed. Only the nearest neighbours are listed, so longer bonds may be left out.", "The remaining notes are on the crystal's structure and ground state.", "The ground state's band edges weren't searched for again with spin–orbit coupling, so its gap with that may be too wide.", "In r²SCAN+rVV10, a gap as narrow as this crystal's is often half the real one, or less."]}, "run_times": {"this_property": ["Our DFT code, r²SCAN single point, 2 runs (28 atoms): 11 s (18 k-points) and 24 s (60 k-points) on 16 vCPUs.", "Our DFT code, r²SCAN single point with band energies, 2 runs (28 atoms, 36 k-points): 84 s (bands at 14 k-points) and 2.0 min (bands at 92 k-points) on 4 vCPUs (Intel Xeon).", "Our DFT code, HSE06 single point with band energies, 2 runs (28 atoms, 16 k-points): 5.4 min (bands at 1 k-point) and 6.4 min (bands at 5 k-points) on 32 vCPUs (AMD EPYC).", "Our DFT code, HSE06 single point (28 atoms, 16 k-points): 6.3 min on 32 vCPUs (AMD EPYC).", "Our DFT code, r²SCAN single point with band energies (28 atoms, 30 k-points, bands at 4 k-points): 15 s on 16 vCPUs (AMD EPYC).", "Our DFT code, r²SCAN DFPT permittivity and Born charges with their ground state (28 atoms, 18 k-points): 22 min on 16 vCPUs (AMD EPYC).", "Our DFT code, r²SCAN DFPT Γ-point phonons with their ground state (28 atoms, 18 k-points): 3.6 h on 16 vCPUs (AMD EPYC).", "pydefect, finite-size charge corrections, 14 runs: 2 to 3 s each on 4 vCPUs (AMD EPYC), summing to 31 s.", "Its runs, timed or not, include those on the perfect crystal, and the semilocal search for the defect's structures."]}}